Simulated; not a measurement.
{"formula": "Cu3AgAu4", "space_group": "Pmma", "property": "plasma frequency and Fermi velocity", "method": {"name": "r²SCAN", "program": "The DFT code and BoltzTraP2 26.3.1", "known_error": "In our tests on 28 metals, its plasma frequencies missed the measured ones by 13% in the median and were mostly too high, most of all in the magnets Fe and FeSn, at 1.7 and 2.6 times the measured."}, "notes": ["BoltzTraP2 interpolated the bands from 6780 irreducible k-points. The sums over the Fermi surface are at 300 K, without spin–orbit coupling. The plasma frequency is Drude's, unscreened. All electrons are taken to have one mean free path λ, which isn't calculated. Correlations that make electrons heavier are left out."], "structure": {"cell": {"a": 9.146, "b": 5.708, "c": 4.696}, "sites": [["Cu", "2a", 0, 0, 0], ["Cu", "2e", 0.25, 0, 0.3696], ["Cu", "2f", 0.25, 0.5, 0.3803], ["Ag", "2b", 0, 0.5, 0], ["Au", "4h", 0, 0.2426, 0.5], ["Au", "4k", 0.25, 0.243, 0.8793]], "relaxed_in": "r²SCAN", "starting_structure": "a calculated one from the Alexandria database"}, "values": {"plasma_frequency_eV": 7.5, "rms_fermi_velocity_1e5_m_per_s": 10.9, "resistivity_times_mean_free_path_1e-16_ohm_m2": 9.93, "lowest_plasma_frequency_eV": 7.41, "highest_plasma_frequency_eV": 7.61, "resistivity_times_mean_free_path_along_best_axis_1e-16_ohm_m2": 9.43, "resistivity_times_mean_free_path_along_worst_axis_1e-16_ohm_m2": 10.6}, "ground_state": {"method": "r²SCAN", "program": "dft", "energy_above_hull_meV_per_atom": 39, "magnetic_order": "none"}, "notes_on_the_results": {"notes": ["The plasma frequency is 7.61 eV along c, 7.48 along b and 7.41 along a, with a root mean square of 7.50. On their own k-mesh, these sums have 0.28 states per eV and atom at the Fermi level.", "The resistivity times λ is 9.43 × 10⁻¹⁶ Ω m² along b, 9.83 along c and 10.6 along a, with a harmonic mean of 9.93."]}, "run_times": {"this_property": ["r²SCAN single point with band energies, 27 runs (16 atoms, 180 k-points): from 25 s (bands at 69 k-points) to 1.7 min (bands at 565 k-points) on 16 vCPUs (Intel Xeon), summing to 26 min.", "BoltzTraP2, band interpolation and Boltzmann transport, 5 runs (16 atoms, 8 bands): from 17 s (69 irreducible k-points) to 78 s (2,520 irreducible k-points) on 4 vCPUs (AMD EPYC), summing to 2.7 min.", "BoltzTraP2, band interpolation and Boltzmann transport (16 atoms, 8 bands, 6,780 irreducible k-points): 3.4 min on 32 vCPUs (Intel Xeon).", "Together these used 8.9 vCPU-hours."]}}